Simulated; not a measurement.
{"formula": "RbPaAs2O6", "space_group": "R-3", "property": "orbital make-up of the electronic states", "method": {"name": "r²SCAN, with Löwdin's projections of the states", "program": "our DFT code", "known_error": "In our tests on 61 crystals, our DFT code and VASP agreed within 0.05 eV on a centre and 1 point on a share nine times in ten, but another choice of orbitals often changes a share by 10 to 60% of itself, and typically moves a centre by 0.1 eV, or by 0.3 for an early metal's d and 0.7 for a metal's p."}, "notes": ["Our DFT code projects the states on free atoms' orbitals, made orthogonal by Löwdin's method, and our own script averages over energy, so counts and shares are approximate.", "A shell's centre is the mean energy of the middle 80% of its filled states, over all its element's atoms, and its marks are the means around their 10% and 90% points. Its count includes its share of the bonds, so a formally empty shell has one too.", "What a shell has below the lowest energy that is counted, as in the 2s bands of N, O and F, is left out, so its count can be short.", "Energies are from the valence-band top, and states are counted down to −12 eV, or −17 for Rb 4p and As 4s. A shell may have gaps between its marks, so its centre is a mean and needn't be a level. Weight in a distant band can pull a mark far out, and the centre too.", "In reality the 5f states of Pa are much changed by spin–orbit coupling and by correlation, which are left out, so their figures are only a rough guide.", "The shares of the highest filled and the lowest empty state are means over any states that are degenerate with them. Those within 0.3 eV can differ, since a flatter band nearby can outweigh that state.", "The rest of the states lies in shells that aren't named, such as most elements' outer s, or in no orbital, as between the atoms. Most metals' empty p shells aren't projected on, so their neighbours' counts and shares take in part of that weight.", "The d shell of Pa is wide enough to take in part of the neighbours' states, so its weight in the filled states can be too high.", "These states are calculated without spin–orbit coupling, which would split Rb 4p.", "The remaining notes are on the crystal's structure and ground state.", "Few compounds of Pa have been made, so a missing competing phase is likelier than usual.", "Where empty 5f levels set the gap, that in r²SCAN can be far narrower than a hybrid functional's, and we haven't tested it against measurement.", "With spin–orbit coupling a gap in r²SCAN is usually too narrow, so it needn't be nearer the real one than the gap without."], "structure": {"cell": {"a": 5.551, "c": 20.297}, "sites": [["Rb", "3a", 0, 0, 0], ["Pa", "3b", 0, 0, 0.5], ["As", "6c", 0, 0, 0.2668], ["O", "18f", 0.0225, 0.4192, 0.8948]], "relaxed_in": "r²SCAN", "starting_structure": "a calculated one from the Alexandria database"}, "values": {"filled_shells": {"Rb 4p": {"electrons_per_atom": 6.0, "centre_eV": -9.93, "lower_mark_eV": -10.0, "upper_mark_eV": -9.7}, "Pa 6d": {"electrons_per_atom": 1.6, "centre_eV": -3.55, "lower_mark_eV": -6.7, "upper_mark_eV": -1.4}, "Pa 5f": {"electrons_per_atom": 1.5, "centre_eV": -2.33, "lower_mark_eV": -4.7, "upper_mark_eV": -0.4}, "As 4s": {"electrons_per_atom": 1.3, "centre_eV": -6.85, "lower_mark_eV": -11.8, "upper_mark_eV": -0.3}, "As 4p": {"electrons_per_atom": 1.8, "centre_eV": -3.52, "lower_mark_eV": -5.6, "upper_mark_eV": -0.3}, "O 2p": {"electrons_per_atom": 4.8, "centre_eV": -2.67, "lower_mark_eV": -5.7, "upper_mark_eV": -1.0}}, "shares_within_0.3_eV_of_the_valence_band_top_percent": {"O 2p": 53, "As 4p": 18, "As 4s": 14, "Pa 5f": 6, "Pa 6d": 2, "the rest": 7}, "shares_within_0.3_eV_of_the_conduction_band_bottom_percent": {"Pa 5f": 99}, "shares_of_the_highest_filled_state_percent": {"O 2p": 53, "As 4p": 17, "As 4s": 15, "Pa 5f": 9, "the rest": 6}, "shares_of_the_lowest_empty_state_percent": {"Pa 5f": 99}}, "ground_state": {"method": "r²SCAN", "program": "our DFT code", "energy_above_hull_meV_per_atom": 7, "magnetic_order": "none"}, "notes_on_the_results": {"notes": ["The highest energy at which Rb 4p holds most of the states is −9.74 eV, and the next band begins 0.30 eV above that."]}, "run_times": {"this_property": ["Our DFT code, r²SCAN single point with density of states (10 atoms, 6×6×6 k-mesh, 12×12×12 k-mesh for the density of states): 31 s on 16 vCPUs (Intel Xeon)."]}}